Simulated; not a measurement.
{"formula": "Ge4Se9", "space_group": "Pca2_1", "property": "point defect", "of": {"defect": "Ge vacancy", "site": ["Ge", "4a", 0.1691, 0.8101, 0.9217]}, "method": {"name": "r²SCAN+rVV10 supercell at one k-point, searched from several starting structures in PBEsol, corrected for its size, and set against HSE06's band edges, with the energies of the states that are stable or nearly so from a larger supercell of 208 atoms", "program": "VASP 6.6.1, with our DFT code for the band edges and the permittivity, and pydefect 0.10.1 for the correction", "known_error": "This sort of defect wasn't checked systematically, but donors' levels deeper than 0.1 eV were 0.4 eV from measured ones on average, and anion vacancies' 0.6 eV; formation energies were 0.5 eV off for Schottky and Frenkel pairs, nearly all in halides, and a like calculation of neutral oxygen vacancies was 0.8 eV off; those tests had no larger supercell."}, "notes": ["The remaining notes are on the crystal's structure and ground state.", "The gap in r²SCAN+rVV10 is typically 20 to 30% too narrow, by our tests."], "caution": "Some of these results are doubtful; see the notes after them.", "structure": {"cell": {"a": 17.842, "b": 7.03, "c": 12.094}, "sites": [["Ge", "4a", 0.0418, 0.1752, 0], ["Ge", "4a", 0.145, 0.6793, 0.498], ["Ge", "4a", 0.1691, 0.8101, 0.9217], ["Ge", "4a", 0.2261, 0.308, 0.934], ["Se", "4a", 0.0082, 0.329, 0.8312], ["Se", "4a", 0.0436, 0.8386, 0.9793], ["Se", "4a", 0.0525, 0.7569, 0.6317], ["Se", "4a", 0.1093, 0.8286, 0.3295], ["Se", "4a", 0.149, 0.2954, 0.0922], ["Se", "4a", 0.1466, 0.341, 0.4809], ["Se", "4a", 0.1774, 0.5366, 0.8083], ["Se", "4a", 0.2157, 0.0538, 0.8058], ["Se", "4a", 0.2432, 0.7878, 0.0811]], "relaxed_in": "r²SCAN+rVV10", "starting_structure": "a measured one from the Crystallography Open Database"}, "values": {"host_band_gap_eV": 2.27, "stable_charges": [0, -1, -2], "further_charges_may_be_stable": true, "transition_levels": [{"charges": "0/-1", "above_valence_band_eV": 1.53, "below_conduction_band_eV": 0.75}, {"charges": "-1/-2", "above_valence_band_eV": 1.55, "below_conduction_band_eV": 0.73}], "formation_energy_with_fermi_level_at_valence_band_top_eV": {"0": 1.25, "-1": 2.77, "-2": 4.32}, "formation_energy_with_fermi_level_in_mid_gap_eV": 1.25, "growth_for_these_energies": {"favours_the_defect": "most", "chemical_potentials_from_elements_at_0_K_eV": {"Ge": -0.9}, "in_equilibrium_with": ["the phases into which the crystal would decompose, in its place", "elemental Se"]}, "unpaired_electrons": {"0": 0, "-1": 1, "-2": 0}, "capture_of_a_carrier": {"charge_before": -1, "captures": "hole", "zero_phonon_line_eV": 1.53, "relaxation_energy_eV": 0.91, "mean_phonon_energy_meV": 11, "huang_rhys_factor": 82.2, "classical_barrier_to_nonradiative_capture_eV": 0.11, "emission_peak_if_radiative_eV": 0.62, "emission_width_at_300_K_eV": 0.51}}, "ground_state": {"method": "r²SCAN+rVV10", "program": "our DFT code", "energy_above_hull_meV_per_atom": 6, "magnetic_order": "none"}, "notes_on_the_results": {"notes": ["Charges from +2 to −2 were calculated, in a supercell of 104 atoms whose images lie 14.0 Å apart. There, at one mean-value k-point, away from Γ, VASP relaxed 48 defect structures with PBEsol, and then, with r²SCAN+rVV10, the best at each charge that the defect held. A relaxation stops, often at its first step in the second functional, once it is predicted to gain under 4 meV more in the first or 8 meV in the second, and that gain is counted. One that runs out of steps may have up to 50 meV left. The size correction (after Kumagai and Oba) uses a static permittivity taken as 5.4 to 10.0 by axis. In our DFT code's perturbation theory with r²SCAN a polar vibration is too near zero in frequency to fix the permittivity, and that vibration is taken as real and very soft. Each of three sites of Ge had its own search through the charges. The numbers here are for the site Ge3, on which the defect costs least in r²SCAN+rVV10, to within 0.1 eV, in mid-gap. Of the four sites that Ge has, only three were calculated.", "Aligned by the mean electrostatic potential, HSE06's valence-band top lies 0.30 eV below r²SCAN+rVV10's, and its conduction-band bottom 0.29 eV above r²SCAN+rVV10's, whose gap is 1.69 eV with the supercell's settings. Unless it is said below, a deep level stays put while those edges move, so its depth changes by that edge's shift.", "With r²SCAN+rVV10, VASP also relaxed the states that are stable or nearly so in a larger supercell, of 208 atoms whose images lie 18.5 Å apart, and corrected them likewise. That changed their energies by −0.08 eV at +2, −0.05 eV at +1, −0.10 eV at 0, −0.08 eV at −1 and −0.08 eV at −2. The results include those changes, while the structures, the relaxation that follows a capture and any other state's energy are the first cell's. Counting from the valence-band top, the first cell alone gave (+2/0) at 0.13 eV; (0/−1) at 1.51 eV; (−1/−2) at 1.54 eV. Not all of that is settled. A still larger cell might move the formation energy by up to as much again, either way.", "At a charge of 0, one Se atom nearby moves 1.1 Å towards the site, and then has 1 Se at 2.37 Å and 1 Ge at 2.46 Å, while 3 other Se atoms move 0.7 to 0.9 Å. At a charge of −1, with one unpaired electron and 80% of the atoms' spin on two Se, its 4 nearest Se (at first 2.36 Å away) move by up to 0.6 Å inwards. At a charge of +2, one Se atom nearby moves 1.5 Å, and then has 2 Se at 2.36 to 2.45 Å and 1 Ge at 2.67 Å, while 2 other Se atoms move 0.8 to 1.0 Å. At a charge of −2, one Se atom nearby moves 1.0 Å towards the site, and then has 1 Se at 2.35 Å and 1 Ge at 2.41 Å, while 2 other Se atoms move 0.6 Å.", "These energies put the crystal 6 meV per atom above its competing phases of other formulas, which is within the functional's error, so it is taken as level with them, which narrows the chemical potentials' range or fixes them.", "At a charge of −1 the defect can capture a hole from the valence-band top, which frees 1.53 eV. The atoms then move, by 15.1 amu^½ Å in mass-weighted distance, and give 0.91 eV to phonons, so the emission peaks at 0.62 eV. Of that relaxation, 0.05 eV is the correction for the cell's size, mostly for the ions' polarisation beyond it. The motion and its forces are only those within the cell. By the forces that set off that motion, the phonons' mean energy is 11 meV, and so the Huang–Rhys factor is 82. That makes the band 0.24 eV wide at half its height in the cold, and 0.51 eV at 300 K. The two states' parabolas cross 0.11 eV up, which is the classical barrier to capture without light. Any error in HSE06's gap passes into these energies. Stiff modes rule the phonons' mean energy, so the Huang–Rhys factor is a lower bound. The hole is taken from its band's edge, though by this method it first traps itself in this crystal, by 0.16 eV, which would lower the zero-phonon line by as much. In our tests in GaN, this method's emission peaks were 0.15 to 0.9 eV too low.", "The levels on the other sites are only for information, and are from r²SCAN+rVV10's energies in the first supercell, counted from HSE06's valence-band top. On Ge4 it costs 0.46 eV more in mid-gap, and has (+2/+1) at 0.14 eV; (+1/0) at 0.70 eV; (0/−1) at 1.34 eV; (−1/−2) at 1.44 eV. On Ge1 it costs 0.49 eV more in mid-gap, and has (+2/0) at 0.61 eV; (0/−1) at 1.14 eV; (−1/−2) at 1.71 eV. Another site is within 0.1 eV of the cheapest somewhere in the gap, and its donor, acceptor and deepest levels may differ from the reported site's by over 0.25 eV, so the real crystal may have both sites' levels.", "At a charge of +2, but for the move of the valence-band top to HSE06's, holes are bound hardly more deeply than in the perfect crystal, if at all, and may lie on the host. So that charge isn't counted. Two or more of the vacancy's holes can bond the anions around it in many ways, and the search began from few of those. In our tests on cations' vacancies a wider one lowered some states by over 1 eV, and changed the stable charges of 25 of 38, mostly by adding a positive one low in the gap. So at the charges that hold that many holes the energy may be too high, and a stable charge or a level may be missing or wrong. A separate search, for the crystal's doping limits, found this defect lower in the first supercell, with a formation energy at the valence-band top of 0.61 eV at a charge of +2, though perhaps on another site. So a stable charge or a level may be missing or wrong here. Whether a charge more positive than 0 is stable isn't known, since that turns on an energy that this method can't give.", "These numbers aren't settled, and are only for information. With the Fermi level at the valence-band top, the formation energy came out at 1.01 eV at a charge of +2 and 1.41 eV at +1. Counted from the valence-band top, the runs put the level (+2/0) at 0.12 eV.", "With the Fermi level less than 0.11 eV below the conduction-band bottom its energy is below zero, so it would form until it had pushed the Fermi level back.", "The charge −1 is stable by only 0.01 eV, which is within this method's error, so it may not be stable at all. Only the nearest neighbours are listed, so longer bonds may be left out. An element's sites are numbered in the order in which the structure lists them."]}, "run_times": {"this_property": ["Our DFT code, r²SCAN single point (52 atoms, 8 k-points): 72 s on 4 vCPUs (AMD EPYC).", "Our DFT code, r²SCAN single point (52 atoms, 36 k-points): 72 s on 16 vCPUs (AMD EPYC).", "Our DFT code, r²SCAN single point with band energies, 3 runs (52 atoms): from 37 s (8 k-points, bands at 4 k-points) to 88 s (8 k-points, bands at 27 k-points) on 16 vCPUs (AMD EPYC), summing to 2.9 min.", "Our DFT code, HSE06 single point (52 atoms, 4 k-points): 8.1 min on 32 vCPUs (AMD EPYC).", "Our DFT code, r²SCAN DFPT Γ-point phonons, permittivity and Born charges with their ground state (52 atoms, 12 k-points, further k-points of its own for the field's response): 16 min on 16 vCPUs (AMD EPYC).", "pydefect, finite-size charge corrections, 54 runs: 2 to 4 s each on 4 vCPUs, summing to 2.3 min.", "Its runs, timed or not, include those on the perfect crystal, and any on an element, but not those behind its hull of competing phases."]}}